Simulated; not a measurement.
{"formula": "K2BaPa2O7", "space_group": "I4/mmm", "property": "refractive index and optical absorption", "method": {"name": "r²SCAN by independent particles, moved to HSE06's gap, without excitons, local fields, phonons or spin–orbit coupling", "program": "dft", "known_error": "In our tests on 54 crystals with direct gaps over 1.2 eV, it missed the refractive index measured below the gap by 3% on average, while Abbe numbers were about a quarter too high, and absorption near the edge was often only half the measured."}, "notes": ["If p, d or f levels of Pa form a band edge, spin–orbit coupling mixes them, which can brighten a weak or forbidden transition, though not one that parity forbids. r²SCAN misplaces the f levels of Pa, so the transitions from or to them are unreliable.", "The onsets share the error of HSE06's gap. In our three tests on gaps that end in an empty f level, HSE06 without spin–orbit coupling lay 0 to 1.1 eV above the measured optical gap.", "The remaining notes are on the crystal's structure and ground state.", "Few compounds of Pa have been made, so a missing competing phase is likelier than usual.", "Where empty 5f levels set the gap, that in r²SCAN can be far narrower than a hybrid functional's, and we haven't tested it against measurement.", "With spin–orbit coupling a gap in r²SCAN is usually too narrow, so it needn't be nearer the real one than the gap without."], "caution": "Some of these results are doubtful; see the notes after them.", "structure": {"cell": {"a": 4.407, "c": 22.429}, "sites": [["K", "4e", 0, 0, 0.1946], ["Ba", "2a", 0, 0, 0], ["Pa", "4e", 0, 0, 0.4007], ["O", "2b", 0, 0, 0.5], ["O", "4e", 0, 0, 0.3111], ["O", "8g", 0, 0.5, 0.0884]], "relaxed_in": "r²SCAN", "starting_structure": "a guess, made by putting other elements into another crystal's structure, and relaxing or resizing it with learned potentials"}, "values": {"refractive_index_at_long_wavelengths": 1.85, "electronic_permittivity": 3.42, "refractive_index_at_589_nm": 1.88, "refractive_index_at_589_nm_by_polarisation": {"across c": 1.86, "along c": 1.91}, "birefringence_at_long_wavelengths": 0.045, "birefringence_at_589_nm": 0.046, "abbe_number": 40, "onset_of_direct_absorption_at_1_per_μm_eV": 5.47, "onset_above_band_gap_eV": 0.44, "onset_of_direct_absorption_at_10_per_μm_eV": 6.03, "direct_absorption_at_589_nm_per_μm": 0, "efficiency_of_an_ideal_solar_cell_0.5_μm_thick_by_direct_absorption_percent": 0.0}, "ground_state": {"method": "r²SCAN", "program": "dft", "energy_above_hull_meV_per_atom": 0, "magnetic_order": "none"}, "notes_on_the_results": {"notes": ["Every transition is moved up by 1.51 eV, which makes the least direct gap 5.03 eV, as in HSE06. That is also its band gap.", "The transition across r²SCAN's least direct gap, at Γ, is forbidden or nearly so: its Kane energy 2|p|²/m is under 0.01 eV. The first transition at that point whose mean Kane energy is 1 eV or more lies 2.44 eV higher.", "Direct absorption that is under 1 per μm, but can still matter in a thick piece, begins at the least direct gap of 5.03 eV.", "The polarisations' onsets lie close together: their spread, from where one reaches 1 per μm to where all do, is 0.01 eV.", "Up to 12 eV, the mean ε₂, smoothed by 0.1 eV, has peaks of 3.4 at 6.7 eV, 3.5 at 8.1 eV, 4.5 at 8.8 eV and 5.0 at 9.5 eV.", "Spin–orbit coupling, which is left out, narrows the least direct gap by 0.47 eV, and may move the onsets by as much."]}, "run_times": {"this_property": ["HSE06 single point with band energies (12 atoms, 25 k-points, bands at 4 k-points): 44 s on 16 vCPUs (Intel Xeon).", "r²SCAN single point with independent-particle optics (12 atoms, 100 k-points, 50-point k-mesh for the optics, 121 bands, k·p interpolation between the k-points): 83 s on 4 vCPUs (Intel Xeon).", "r²SCAN single point with independent-particle optics (12 atoms, 100 k-points, 1 k-point for the optics, 53 empty bands): 28 s on 4 vCPUs (Intel Xeon).", "Together these used 19 vCPU-minutes."]}}